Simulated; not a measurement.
{"formula": "Li2ZnSn", "space_group": "Fm-3m", "property": "Bader charges", "method": {"name": "r²SCAN, with Bader's analysis of the density", "program": "our DFT code", "known_error": "In our tests on over 100 crystals, our DFT code's and VASP's mean charges of an element differed by 0.01 e in the median, and by about 0.3 e at most, in perchlorates, where our DFT code's match a calculation with all the electrons."}, "notes": ["A Bader charge is not an oxidation state: in a salt it's usually smaller, and in an alloy it also counts how the atoms share the space.", "Our own script averages the atoms' charges, and gives any maximum of the density on a bond between two like atoms of a non-metal or metalloid to those atoms.", "Electrons between the atoms, as in an electride, count as an atom's unless the density has a maximum there.", "The values leave out spin–orbit coupling.", "The remaining notes are on the crystal's structure and ground state.", "A real form can lie above another if it is made at high pressure or temperature. DFT can also misrank two forms, as r²SCAN puts rutile above anatase, and hcp Co above bcc."], "caution": "The crystal's structure or ground state is in some doubt; see the notes after the results.", "values": {"mean_charges_e": {"Li": 0.85, "Zn": -0.46, "Sn": -1.24}, "mean_basin_volumes_Å3": {"Li": 3.5, "Zn": 23.4, "Sn": 36.5}}, "structure": {"cell": {"a": 6.444}, "sites": [["Li", "8c", 0.25, 0.25, 0.25], ["Zn", "4a", 0, 0, 0], ["Sn", "4b", 0.5, 0.5, 0.5]], "relaxed_in": "r²SCAN", "starting_structure": "a calculated one from the Materials Project"}, "ground_state": {"method": "r²SCAN", "program": "our DFT code", "energy_above_hull_meV_per_atom": 112, "magnetic_order": "none"}, "notes_on_the_results": {"notes": ["The remaining notes are on the crystal's structure and ground state.", "Another structure of this formula, one from the Materials Project in space group F-43m, lies 101 meV per atom below the crystal."]}, "run_times": {"this_property": ["Our DFT code, r²SCAN single point with Bader charges (4 atoms, 15×15×15 k-mesh): 8 s on 4 vCPUs (AMD EPYC)."]}}